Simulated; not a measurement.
{"formula": "Pd2Ag3Au2", "space_group": "C2/m", "property": "electric field gradients and quadrupole couplings", "method": {"name": "r²SCAN", "program": "our DFT code", "known_error": "These runs use's own PAW data, which differ from the ground state's."}, "notes": ["The gradients are for atoms at rest. Vzz is the tensor's principal value of largest size. A coupling is the size of eQVzz/h, for the isotope's tabulated quadrupole moment Q (Stone, IAEA, INDC(NDS)-0833, 2021). A site's number counts its element's sites in the structure's order.", "Spin–orbit coupling is left out, which can move the gradients at and beside Au. In our tests it moved some heavy elements' by next to nothing, and Bi's in Bi₂Se₃ by over half."], "caution": "Some of these results are doubtful; see the notes after them.", "structure": {"cell": {"a": 9.015, "b": 4.074, "c": 6.389, "beta": 98.43}, "sites": [["Pd", "4i", 0.286, 0, 0.8596], ["Ag", "2a", 0, 0, 0], ["Ag", "4i", 0.1437, 0, 0.4283], ["Au", "4i", 0.4268, 0, 0.2814]], "relaxed_in": "r²SCAN", "starting_structure": "a calculated one from the Alexandria database"}, "values": {"sites": {"Pd": {"Vzz_1e21_V_per_m2": 0.45, "asymmetry": 0.79, "isotope": "105Pd", "quadrupole_coupling_size_MHz": 7.12, "highest_NQR_line_MHz": 1.95}, "Ag1": {"Vzz_1e21_V_per_m2": 2.13, "asymmetry": 0.12}, "Ag2": {"Vzz_1e21_V_per_m2": 1.09, "asymmetry": 0.24}, "Au": {"Vzz_1e21_V_per_m2": -3.7, "asymmetry": 0.71, "Vzz_axis": "at 33° to its shortest bond (to Pd)", "isotope": "197Au", "quadrupole_coupling_size_MHz": 49.0, "highest_NQR_line_MHz": 26.5}}}, "ground_state": {"method": "r²SCAN", "program": "our DFT code", "energy_above_hull_meV_per_atom": 3, "magnetic_order": "none"}, "notes_on_the_results": {"notes": ["By Löwdin's projections in our DFT code, Au's d orbitals hold 9.78 electrons, and dxy + dx²−y² − (dxz + dyz)/2 − dz² is +0.01, with z along the axis of Vzz. These counts move charge from anions to cations, so they compare only between sites with like neighbours, and to about 0.03 electron. A positive imbalance makes Vzz more positive, but uneven p orbitals, which aren't counted, often outweigh it.", "The gradient at Pd is what is left of large parts that cancel. In our repeats of gradients over 0.3 × 10²¹ V/m² that passed our other checks, our DFT code's and VASP's sizes differed by over a quarter at 3 of 36 sites of Pd.", "The gradient at Au is less sure than the known error says. Those of linear gold(I) were 11 to 38% too small, and those of square-planar gold(III) up to 1.9 mm/s off, most of all where the measured one is near zero.", "At Pd, Ag1 and Ag2, a coarser mesh of k-points may change the gradient by up to a quarter, or by 0.04 × 10²¹ V/m² where it is small."]}, "run_times": {"this_property": ["Our DFT code, r²SCAN single point with electric field gradients (7 atoms, 3,520 k-points): 59 s on 16 vCPUs (Intel Xeon).", "Our DFT code, r²SCAN single point with electric field gradients on a coarser k-mesh as a check (7 atoms, 1,600 k-points): 42 s on 4 vCPUs (Intel Xeon).", "Our DFT code, r²SCAN single point (7 atoms, 784 k-points): 16 s on 16 vCPUs (AMD EPYC).", "Together these used 23 vCPU-minutes."]}}